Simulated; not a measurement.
{"formula": "PdV4Se8", "space_group": "F-43m", "property": "magnetocrystalline anisotropy and orbital moments", "method": {"name": "r²SCAN with spin–orbit coupling, by second variation with a local stand-in for r²SCAN's exchange–correlation kernel in the spins' response", "program": "dft", "known_error": "We haven't tested its orbital moments against measurements."}, "notes": ["Orbital moments are means over a site's atoms, within atomic spheres, in second variation, and positive where parallel to the atom's spin.", "The finest k-mesh has 125 points, with 151 empty bands and a smearing of 0.1 eV.", "An element's sites are numbered as they come in the structure.", "The remaining notes are on the crystal's structure and ground state.", "Without a U, r²SCAN can turn an insulating sulfide or selenide with moments into a metal, as r²SCAN did GaV₄S₈ in our tests, though most such metals had no gap in HSE06 either.", "r²SCAN can give a metal moments that are too large, or that the real one lacks, and can choose the wrong order."], "values": {"anisotropy_constant_MJ_per_m3": null, "spin_magnetisation_T": 0.3, "orbital_moments_μB": {"spins along a": {"Pd": 0.026, "V": -0.017, "Se2": 0.005}}}, "structure": {"cell": {"a": 10.269}, "sites": [["Pd", "4a", 0, 0, 0], ["V", "16e", 0.3905, 0.3905, 0.3905], ["Se", "16e", 0.1381, 0.1381, 0.1381], ["Se", "16e", 0.6281, 0.6281, 0.6281]], "relaxed_in": "r²SCAN", "starting_structure": "a calculated one from the Alexandria database"}, "ground_state": {"method": "r²SCAN", "program": "dft", "energy_above_hull_meV_per_atom": 60, "magnetic_order": "ferromagnetic"}, "notes_on_the_results": {"notes": ["Spin–orbit coupling is added to the collinear state by second variation. In r²SCAN the spin moments within atomic spheres are Pd 0.16, V 1.58, Se1 −0.05, Se2 −0.13 μB.", "The crystal and its order are cubic, so to second order in the coupling no direction is favoured. The fourth-order constant that is left isn't calculated. In a metal it is usually some hundredths of a MJ/m³, but can be much more where an atom has a large orbital moment."]}, "run_times": {"this_property": ["r²SCAN single point with force-theorem magnetic anisotropy (13 atoms, 5×5×5 k-mesh, spin-polarised): 2.6 min on 4 vCPUs (Intel Xeon)."]}}